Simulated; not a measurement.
{"material": "amorphous Hf₈₇Al₁₃ oxide", "family": "amorphous high-κ oxides", "design": {"base": "Hf", "second": "Al", "second_percent": 13, "third": null, "third_percent": 0, "fourth": null, "fourth_percent": 0, "nitrogen": 0}, "nominal_atomic_percent": {"Al": 4.43, "Hf": 29.64, "O": 65.93}, "method": "One cell of this glass, which learned potentials quenched from the melt and DFT then relaxed. One cell's values scatter about the glass's. Springs kept the hot anions from pairing. So fast a quench leaves more disorder than a real glass has, and the composition may really crystallise or unmix. VASP then calculated the cells in r²SCAN+rVV10 at one k-point, without spin. A cell counts as relaxed if no force is over 0.15 eV/Å. A learned potential proposes how the ions follow a strain or a field, and directions in which it slides are pinned. That can leave one cell's modulus a fifth too high. The moduli are Voigt's averages, an upper bound. Neighbours are counted within 1.32 times the cation's usual distance to its three nearest anions, and their means are over the cations. The mean bond length averages each kind of bond's median. The formation energy is from the elements' crystals and molecules, whose runs had their own cutoff and k-meshes, with no correction. The electrons' responses are plain r²SCAN's. The spectrum is of independent electrons on a finer mesh, with the empty bands raised by HSE06's shift. Tauc's line is fitted where α is 30,000 to 200,000 per cm, and no gap is given where it ends well below the cells' lowest transitions. The index is at 633 nm, from ε∞ in a finite field, with that spectrum's dispersion.", "check_against_measurements": {"summary": "Against measurements on dense films and bulk glasses of oxides and oxynitrides, this method's mean error, and its root-mean-square error in a change, were: density 1% low and 5% (45 cases); Young's modulus 18% low and 21% (29 cases); index 1% high and 3% (34 cases); dielectric constant κ 3% low and 37% (76 cases); Tauc gap 13% low and 23% (31 cases, and 1 with no value). Over amorphous materials of all sorts, they were 1% high and 2% for 50 bond lengths, and 1% high and 13% for 53 coordination numbers. No formation energy or thermal conductivity was compared.", "properties": {"density": {"bar": "met", "least_change_taken_as_resolved": "12%"}, "Young's modulus": {"bar": "missed, with an error in a change of 21% (23% among films), against a bar of 11% and 64% for predicting no change", "least_change_taken_as_resolved": "26%"}, "refractive index": {"bar": "missed, with an error in a change of 4.1% among films, against a bar of 3.5% and 19% for predicting no change", "least_change_taken_as_resolved": "7%"}, "dielectric constant κ": {"bar": "missed, with an error in a change of 37% (45% among films), against a bar of 15% and 90% for predicting no change", "least_change_taken_as_resolved": "57%"}, "Tauc gap": {"bar": "missed, with an error in a change of 23%, against a bar of 9% and 39% for predicting no change", "least_change_taken_as_resolved": "26%"}, "mean bond length": {"bar": "missed, with an error in a change of 2.7% among films, against a bar of 2% and 22% for predicting no change", "least_change_taken_as_resolved": "4%"}, "mean coordination number": {"bar": "missed, with an error in a change of 13% (15% among films), against a bar of 10% and 69% for predicting no change", "least_change_taken_as_resolved": "17%"}}}, "atoms_in_the_cell": {"Al": 6, "Hf": 29, "O": 67}, "density_g_per_cm3": 8.561, "youngs_modulus_gpa": 171.993, "mean_coordination": 6.057, "mean_bond_length_angstrom": 2.059, "formation_energy_ev_per_atom": -3.653, "static_dielectric_constant": 17.41, "refractive_index": 2.036, "tauc_gap_ev": 5.644, "bulk_modulus_gpa": 148.135, "shear_modulus_gpa": 65.822, "electronic_dielectric_constant": 4.034, "hse06_gap_between_levels_at_gamma_ev": 5.519, "failures": [], "structure_from_the_learned_potential": {"cubic_cell_side_angstrom": 10.793, "positions_angstrom": {"Al": [[5.967, 2.182, 9.339], [6.693, 8.465, 10.031], [9.766, 7.963, 0.034], [8.914, 2.17, 10.358], [8.445, 10.186, 9.283], [4.089, 8.026, 6.967]], "Hf": [[8.002, 5.244, 1.217], [0.85, 10.496, 7.525], [8.441, 5.602, 5.914], [0.622, 7.244, 6.747], [8.84, 2.462, 3.837], [7.097, 9.056, 5.169], [5.926, 2.913, 6.364], [3.177, 5.473, 5.715], [0.433, 4.627, 3.961], [6.153, 1.976, 1.783], [8.93, 1.427, 6.951], [5.549, 10.651, 7.589], [5.891, 5.084, 3.485], [9.575, 7.268, 3.202], [4.592, 6.697, 0.42], [2.948, 1.697, 10.089], [2.208, 2.421, 6.442], [8.047, 10.119, 2.103], [9.196, 4.915, 9.132], [4.849, 9.587, 1.928], [0.356, 0.196, 0.625], [3.645, 0.15, 4.681], [0.412, 3.81, 0.934], [5.879, 5.47, 8.554], [3.139, 2.489, 2.411], [2.371, 4.928, 9.297], [2.425, 8.857, 9.827], [10.744, 10.122, 4.185], [2.534, 7.947, 3.66]], "O": [[2.688, 7.771, 5.876], [1.445, 4.041, 5.61], [7.669, 4.944, 7.629], [9.631, 10.671, 8.137], [2.644, 1.895, 4.32], [4.463, 2.18, 0.6], [3.577, 7.618, 1.927], [3.816, 9.142, 8.313], [4.585, 1.079, 9.0], [4.612, 6.322, 7.101], [4.523, 0.749, 2.842], [2.023, 1.136, 1.257], [4.416, 6.12, 4.236], [2.554, 2.964, 8.416], [2.543, 0.329, 6.534], [0.549, 8.251, 3.137], [10.183, 6.546, 5.04], [3.992, 3.645, 6.024], [5.89, 5.564, 1.473], [7.612, 1.096, 3.007], [0.183, 9.225, 6.026], [1.851, 4.024, 2.541], [4.364, 5.076, 9.919], [5.489, 3.509, 8.261], [7.717, 2.326, 5.619], [8.937, 0.293, 10.731], [8.927, 8.323, 1.543], [9.463, 4.095, 4.92], [0.43, 8.978, 0.055], [4.934, 3.341, 2.979], [7.533, 10.448, 6.482], [9.151, 3.805, 0.337], [6.385, 10.774, 1.114], [10.119, 10.791, 2.315], [9.783, 0.974, 4.96], [10.713, 2.038, 10.784], [2.682, 6.902, 10.186], [6.582, 9.307, 3.226], [5.258, 9.132, 6.207], [1.929, 10.064, 4.009], [9.083, 2.801, 8.654], [9.389, 6.293, 10.707], [5.05, 1.108, 5.962], [1.956, 5.827, 7.477], [6.898, 1.518, 7.938], [7.287, 5.193, 10.06], [6.679, 9.981, 9.14], [5.986, 8.233, 0.811], [1.027, 8.509, 8.265], [10.275, 5.555, 2.259], [7.49, 3.592, 2.463], [0.34, 1.645, 7.012], [4.172, 9.176, 3.834], [2.305, 3.503, 0.124], [8.921, 9.116, 4.056], [7.789, 6.161, 3.199], [8.477, 8.497, 9.739], [1.826, 6.116, 4.247], [1.627, 0.145, 9.468], [9.893, 6.119, 7.557], [5.617, 7.296, 9.382], [10.431, 2.971, 2.758], [3.549, 9.809, 0.356], [0.439, 4.799, 9.829], [7.078, 2.278, 10.69], [7.506, 7.32, 5.867], [6.616, 4.58, 5.297]]}}, "structure_relaxed_by_dft": {"cubic_cell_side_angstrom": 10.753, "positions_angstrom": {"Al": [[5.805, 2.137, 9.447], [6.652, 8.432, 9.974], [9.735, 7.909, 0.014], [8.91, 2.153, 10.309], [8.429, 10.119, 9.221], [4.129, 7.971, 6.994]], "Hf": [[8.017, 5.25, 1.23], [0.848, 10.393, 7.458], [8.357, 5.563, 5.883], [0.663, 7.157, 6.618], [8.8, 2.446, 3.824], [7.069, 9.051, 5.155], [5.916, 2.891, 6.425], [3.207, 5.428, 5.747], [0.388, 4.659, 4.007], [6.138, 1.986, 1.739], [8.895, 1.411, 6.915], [5.519, 10.612, 7.556], [5.861, 5.072, 3.459], [9.501, 7.278, 3.216], [4.572, 6.697, 0.446], [2.9, 1.674, 10.011], [2.165, 2.403, 6.44], [8.009, 10.075, 2.056], [9.191, 4.872, 9.072], [4.818, 9.571, 1.921], [0.372, 0.193, 0.597], [3.629, 0.24, 4.603], [0.392, 3.846, 0.967], [5.872, 5.413, 8.58], [3.068, 2.571, 2.347], [2.378, 4.911, 9.297], [2.39, 8.794, 9.775], [10.717, 10.094, 4.134], [2.56, 7.94, 3.712]], "O": [[2.756, 7.784, 5.899], [1.427, 4.019, 5.607], [7.612, 4.844, 7.597], [9.61, 10.582, 8.066], [2.587, 1.957, 4.243], [4.599, 2.19, 0.32], [3.571, 7.621, 1.97], [3.796, 9.098, 8.302], [4.468, 1.023, 8.86], [4.635, 6.257, 7.086], [4.489, 0.813, 2.738], [2.061, 1.122, 1.222], [4.32, 6.08, 4.177], [2.49, 2.959, 8.416], [2.53, 0.327, 6.45], [0.551, 8.188, 3.153], [10.081, 6.482, 5.004], [3.972, 3.584, 6.049], [5.918, 5.612, 1.479], [7.59, 1.098, 2.945], [0.206, 9.143, 5.943], [1.827, 4.152, 2.58], [4.353, 5.065, 9.952], [5.405, 3.479, 8.322], [7.675, 2.317, 5.598], [8.946, 0.272, 10.661], [8.865, 8.254, 1.511], [9.416, 4.052, 4.939], [0.418, 8.936, 0.037], [4.872, 3.378, 2.826], [7.544, 10.451, 6.438], [9.119, 3.783, 0.349], [6.352, 10.738, 1.073], [10.086, 10.749, 2.279], [9.753, 0.964, 4.929], [10.709, 2.05, 0.005], [2.642, 6.856, 10.206], [6.561, 9.278, 3.195], [5.312, 9.039, 6.244], [1.943, 10.037, 3.925], [9.091, 2.772, 8.613], [9.438, 6.236, 10.651], [5.061, 1.094, 5.892], [1.995, 5.789, 7.484], [6.824, 1.536, 7.949], [7.307, 5.243, 10.034], [6.664, 9.95, 9.094], [5.959, 8.232, 0.805], [1.037, 8.424, 8.186], [10.158, 5.539, 2.261], [7.449, 3.602, 2.484], [0.337, 1.61, 6.978], [4.194, 9.198, 3.867], [2.339, 3.477, 0.241], [8.885, 9.115, 4.015], [7.735, 6.142, 3.273], [8.436, 8.432, 9.685], [1.701, 6.203, 4.504], [1.597, 0.114, 9.404], [9.878, 6.033, 7.49], [5.558, 7.267, 9.351], [10.417, 2.964, 2.775], [3.512, 9.75, 0.349], [0.461, 4.725, 9.792], [7.111, 2.256, 10.649], [7.53, 7.334, 5.887], [6.534, 4.556, 5.285]]}}, "run_times": ["melt and quench on the learned potential PET-MAD-S 1.6, 3 runs (97 to 100 atoms): 3,828 to 5,581 s each on 4 vCPUs (AMD EPYC, Intel Xeon).", "r²SCAN+rVV10 relaxation in VASP, 6 runs (97 to 102 atoms): 301 to 987 s each on 16 vCPUs (AMD EPYC, Intel Xeon).", "r²SCAN response to a field in VASP, 4 runs (97 to 102 atoms): 856 to 1,935 s each on 16 vCPUs (AMD EPYC, Intel Xeon).", "r²SCAN+rVV10 force constants in VASP, 4 runs (97 to 102 atoms): 521 to 941 s each on 16 vCPUs (AMD EPYC, Intel Xeon).", "r²SCAN+rVV10 elastic constants in VASP, 6 runs (97 to 102 atoms): 749 to 2,275 s each on 16 vCPUs (AMD EPYC, Intel Xeon).", "HSE06 levels in VASP, 4 runs (97 to 102 atoms): 165 to 264 s each on 16 vCPUs (AMD EPYC, Intel Xeon).", "r²SCAN optical spectrum in VASP, 4 runs (97 to 102 atoms): 499 to 755 s each on 16 vCPUs (AMD EPYC, Intel Xeon).", "melt and quench on the learned potential PET-MAD-S 1.6 (with VASP's single points, to correct its pressure), 3 runs (97 to 102 atoms): 5,303 to 9,723 s each on 4 vCPUs (AMD EPYC, Intel Xeon)."]}